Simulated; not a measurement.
{"formula": "BeH2", "space_group": "Ibam", "property": "the elastic constants, and the bulk, shear and Young's moduli", "method": {"name": "small strains, starting from the crystal as relaxed in BLYP", "program": "our DFT code", "run_in": "BLYP", "as_run": ["Our DFT code strained the relaxed crystal, in BLYP."], "by_quantity": ["bulk modulus: BLYP, Hill's mean"], "in_general": "The cell is strained slightly along each independent direction, its atoms are relaxed, and the elastic constants are read from the stresses, in the ground state's own method and magnetic order. The moduli are Hill's means for a dense polycrystal at 0 K. They say how a perfect crystal gives at first, and nothing of when it yields or breaks. Our DFT code, VASP or ABINIT gives the forces and stresses, and our own scripts fit the constants to them. Outside our DFT code they also relax the atoms, and they correct VASP's stress for its cutoff."}, "notes": ["Our DFT code strained the relaxed crystal, in BLYP."], "structure": {"cell": {"a": 4.389, "b": 9.311, "c": 7.76}, "sites": [["Be", "4a", 0, 0, 0.25], ["Be", "8j", 0.131, 0.1668, 0], ["H", "8j", 0.1808, 0.7912, 0], ["H", "16k", 0.2031, 0.0855, 0.1501]], "relaxed_in": "BLYP", "starting_structure": "a measured one from the Crystallography Open Database"}, "values": {"bulk_modulus_in_GPa": 19, "shear_modulus_in_GPa": 21, "Young's_modulus_in_GPa": 46}, "notes_on_the_results": {"notes": ["Elastic constants in GPa (atoms relaxed under strains of about 1%, x along a and y in the plane of a and b): C₁₁ = 31.8, C₁₂ = −2.7, C₁₃ = 0.3, C₂₂ = 56.4, C₂₃ = 10.5, C₃₃ = 80.8, C₄₄ = 30.9, C₅₅ = 11.4, C₆₆ = 18.0.", "A polycrystal, by Hill's mean: bulk modulus 18.6 GPa, shear modulus 21.0 GPa, Young's modulus 45.8 GPa, Poisson's ratio 0.09."]}, "run_times": {"this_calculation": ["Our DFT code, BLYP relaxation in a fixed cell for the elastic constants, 6 runs (18 atoms, 144 k-points): from 6 s to 17 s (both of those: 5 steps) on 16 vCPUs, summing to 63 s.", "Our DFT code, BLYP relaxation in a fixed cell for the elastic constants (18 atoms, 144 k-points, 1 step): 5 s on 4 vCPUs (AMD EPYC).", "Together these used 17 vCPU-minutes."]}}